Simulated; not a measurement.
{"formula": "Ba2ZnS3", "space_group": "Pnma", "property": "infrared spectrum", "method": {"name": "r²SCAN+rVV10, from the harmonic vibrations at Γ and the Born charges, with the response to a field in r²SCAN", "program": "dft", "known_error": "In our tests of r²SCAN on 200 measured infrared and Raman lines of 41 crystals, half of the frequencies were within 1.6% and nine in ten within 7%, soft ones worst, but no intensity was compared with a measurement."}, "notes": ["By symmetry, the optical modes are 12Ag + 6B1g + 12B2g + 6B3g, seen in Raman spectra alone; 11B1u + 5B2u + 11B3u, seen in infrared spectra alone; and 6Au, seen in neither.", "Only a few kinds of bond are examined in naming a mode's motion, so it may also stretch others.", "The lines are at their harmonic, transverse frequencies. Stability away from Γ wasn't calculated. Intensities are areas, averaged over directions and for a mole of the formula as it's written. A relative one has the largest as 100, and is null where symmetry forbids the line. Brackets give the direction of the field that is absorbed. Only the main shares of the kinetic energy are given.", "The remaining notes are on the crystal's structure and ground state.", "The gap in r²SCAN+rVV10 is typically 20 to 30% too narrow, by our tests."], "caution": "Some of these results are doubtful; see the notes after them.", "values": {"infrared_active_lines": 27, "strongest_line_cm-1": 163, "its_intensity_km_per_mol": 390, "total_intensity_km_per_mol": 2052, "highest_polar_longitudinal_frequency_cm-1": 328, "lines": [{"frequency_cm-1": 46, "symmetry": "B1g", "relative_intensity": null, "raman_active": true, "kinetic_energy": "Ba 69%, S 18%"}, {"frequency_cm-1": 55, "symmetry": "B3g", "relative_intensity": null, "raman_active": true, "kinetic_energy": "Ba 63%, Zn 22%"}, {"frequency_cm-1": 59, "symmetry": "Ag", "relative_intensity": null, "raman_active": true, "kinetic_energy": "Ba 65%, Zn 20%, S 16%"}, {"frequency_cm-1": 59, "symmetry": "Au", "relative_intensity": null, "raman_active": false, "kinetic_energy": "Ba 83%"}, {"frequency_cm-1": 62, "symmetry": "B1u (∥ c)", "relative_intensity": 0, "raman_active": false, "kinetic_energy": "Ba 85%"}, {"frequency_cm-1": 64, "symmetry": "B3u (∥ a)", "relative_intensity": 0, "raman_active": false, "kinetic_energy": "Ba 89%"}, {"frequency_cm-1": 64, "symmetry": "B3g", "relative_intensity": null, "raman_active": true, "kinetic_energy": "Ba 90%"}, {"frequency_cm-1": 65, "symmetry": "Ag", "relative_intensity": null, "raman_active": true, "kinetic_energy": "Ba 63%, Zn 19%, S 18%"}, {"frequency_cm-1": 66, "symmetry": "Au", "relative_intensity": null, "raman_active": false, "kinetic_energy": "Ba 85%"}, {"frequency_cm-1": 71, "symmetry": "Ag", "relative_intensity": null, "raman_active": true, "kinetic_energy": "Ba 90%"}, {"frequency_cm-1": 73, "symmetry": "B2g", "relative_intensity": null, "raman_active": true, "kinetic_energy": "Ba 91%"}, {"frequency_cm-1": 77, "symmetry": "B1g", "relative_intensity": null, "raman_active": true, "kinetic_energy": "Ba 99%"}, {"frequency_cm-1": 77, "symmetry": "B2u (∥ b)", "relative_intensity": 0, "raman_active": false, "kinetic_energy": "Ba 94%"}, {"frequency_cm-1": 87, "symmetry": "B1u (∥ c)", "relative_intensity": 0, "raman_active": false, "kinetic_energy": "Ba 72%, Zn 21%"}, {"frequency_cm-1": 89, "symmetry": "Au", "relative_intensity": null, "raman_active": false, "kinetic_energy": "Zn 67%, Ba 18%"}, {"frequency_cm-1": 89, "symmetry": "B3u (∥ a)", "relative_intensity": 3, "raman_active": false, "kinetic_energy": "Ba 79%, Zn 16%"}, {"frequency_cm-1": 89, "symmetry": "B2g", "relative_intensity": null, "raman_active": true, "kinetic_energy": "Ba 93%"}, {"frequency_cm-1": 91, "symmetry": "B1g", "relative_intensity": null, "raman_active": true, "kinetic_energy": "Zn 69%, Ba 20%"}, {"frequency_cm-1": 92, "symmetry": "B2g", "relative_intensity": null, "raman_active": true, "kinetic_energy": "Ba 94%"}, {"frequency_cm-1": 97, "symmetry": "B3g", "relative_intensity": null, "raman_active": true, "kinetic_energy": "Zn 60%, Ba 32%"}, {"frequency_cm-1": 98, "symmetry": "B2u (∥ b)", "relative_intensity": 0, "raman_active": false, "kinetic_energy": "Zn 63%, Ba 29%"}, {"frequency_cm-1": 105, "symmetry": "Ag", "relative_intensity": null, "raman_active": true, "kinetic_energy": "Ba 64%, Zn 29%"}, {"frequency_cm-1": 106, "symmetry": "B3u (∥ a)", "relative_intensity": 0, "raman_active": false, "kinetic_energy": "Ba 91%"}, {"frequency_cm-1": 109, "symmetry": "B2g", "relative_intensity": null, "raman_active": true, "kinetic_energy": "Zn 50%, Ba 29%, S 21%"}, {"frequency_cm-1": 110, "symmetry": "B3u (∥ a)", "relative_intensity": 3, "raman_active": false, "kinetic_energy": "Zn 53%, S 38%"}, {"frequency_cm-1": 111, "symmetry": "B1u (∥ c)", "relative_intensity": 3, "raman_active": false, "kinetic_energy": "Zn 45%, Ba 33%, S 21%"}, {"frequency_cm-1": 111, "symmetry": "B2g", "relative_intensity": null, "raman_active": true, "kinetic_energy": "Zn 63%, S 24%"}, {"frequency_cm-1": 116, "symmetry": "B1u (∥ c)", "relative_intensity": 0, "raman_active": false, "kinetic_energy": "Ba 88%"}, {"frequency_cm-1": 122, "symmetry": "Ag", "relative_intensity": null, "raman_active": true, "kinetic_energy": "Zn 35%, Ba 35%, S 30%"}, {"frequency_cm-1": 126, "symmetry": "B3u (∥ a)", "relative_intensity": 16, "raman_active": false, "kinetic_energy": "Ba 42%, Zn 41%, S 17%"}, {"frequency_cm-1": 127, "symmetry": "B2g", "relative_intensity": null, "raman_active": true, "kinetic_energy": "Ba 61%, Zn 28%"}, {"frequency_cm-1": 127, "symmetry": "Ag", "relative_intensity": null, "raman_active": true, "kinetic_energy": "Ba 63%, Zn 21%, S 17%"}, {"frequency_cm-1": 129, "symmetry": "B1u (∥ c)", "relative_intensity": 41, "raman_active": false, "kinetic_energy": "Ba 42%, Zn 31%, S 27%"}, {"frequency_cm-1": 163, "symmetry": "B2u (∥ b)", "relative_intensity": 100, "raman_active": false, "kinetic_energy": "S 86%"}, {"frequency_cm-1": 166, "symmetry": "B3g", "relative_intensity": null, "raman_active": true, "kinetic_energy": "S 88%"}, {"frequency_cm-1": 166, "symmetry": "B1g", "relative_intensity": null, "raman_active": true, "kinetic_energy": "S 85%"}, {"frequency_cm-1": 166, "symmetry": "Au", "relative_intensity": null, "raman_active": false, "kinetic_energy": "S 87%"}, {"frequency_cm-1": 169, "symmetry": "Au", "relative_intensity": null, "raman_active": false, "kinetic_energy": "S 91%"}, {"frequency_cm-1": 170, "symmetry": "Ag", "relative_intensity": null, "raman_active": true, "kinetic_energy": "S 88%"}, {"frequency_cm-1": 170, "symmetry": "B1g", "relative_intensity": null, "raman_active": true, "kinetic_energy": "S 95%"}, {"frequency_cm-1": 171, "symmetry": "B2u (∥ b)", "relative_intensity": 61, "raman_active": false, "kinetic_energy": "S 91%"}, {"frequency_cm-1": 173, "symmetry": "B3g", "relative_intensity": null, "raman_active": true, "kinetic_energy": "S 89%"}, {"frequency_cm-1": 176, "symmetry": "B1u (∥ c)", "relative_intensity": 0, "raman_active": false, "kinetic_energy": "S 94%"}, {"frequency_cm-1": 177, "symmetry": "B3u (∥ a)", "relative_intensity": 20, "raman_active": false, "kinetic_energy": "S 84%"}, {"frequency_cm-1": 190, "symmetry": "B2g", "relative_intensity": null, "raman_active": true, "kinetic_energy": "S 96%"}, {"frequency_cm-1": 201, "symmetry": "B3u (∥ a)", "relative_intensity": 70, "raman_active": false, "kinetic_energy": "S 82%"}, {"frequency_cm-1": 203, "symmetry": "B1u (∥ c)", "relative_intensity": 91, "raman_active": false, "kinetic_energy": "S 72%, Zn 21%"}, {"frequency_cm-1": 204, "symmetry": "Ag", "relative_intensity": null, "raman_active": true, "kinetic_energy": "S 84%"}, {"frequency_cm-1": 207, "symmetry": "B2g", "relative_intensity": null, "raman_active": true, "kinetic_energy": "S 91%"}, {"frequency_cm-1": 214, "symmetry": "Au", "relative_intensity": null, "raman_active": false, "kinetic_energy": "S 90%", "motion": "stretches Zn–S"}, {"frequency_cm-1": 214, "symmetry": "Ag", "relative_intensity": null, "raman_active": true, "kinetic_energy": "S 69%, Zn 30%"}, {"frequency_cm-1": 215, "symmetry": "B3g", "relative_intensity": null, "raman_active": true, "kinetic_energy": "S 92%", "motion": "stretches Zn–S"}, {"frequency_cm-1": 215, "symmetry": "B1g", "relative_intensity": null, "raman_active": true, "kinetic_energy": "S 89%", "motion": "stretches Zn–S"}, {"frequency_cm-1": 215, "symmetry": "B2u (∥ b)", "relative_intensity": 26, "raman_active": false, "kinetic_energy": "S 91%", "motion": "stretches Zn–S"}, {"frequency_cm-1": 228, "symmetry": "B3u (∥ a)", "relative_intensity": 1, "raman_active": false, "kinetic_energy": "S 82%"}, {"frequency_cm-1": 233, "symmetry": "B1u (∥ c)", "relative_intensity": 0, "raman_active": false, "kinetic_energy": "S 89%"}, {"frequency_cm-1": 236, "symmetry": "B2g", "relative_intensity": null, "raman_active": true, "kinetic_energy": "S 95%"}, {"frequency_cm-1": 239, "symmetry": "B1u (∥ c)", "relative_intensity": 9, "raman_active": false, "kinetic_energy": "S 83%"}, {"frequency_cm-1": 242, "symmetry": "B3u (∥ a)", "relative_intensity": 24, "raman_active": false, "kinetic_energy": "S 82%, Zn 18%"}, {"frequency_cm-1": 244, "symmetry": "Ag", "relative_intensity": null, "raman_active": true, "kinetic_energy": "S 93%"}, {"frequency_cm-1": 266, "symmetry": "B2g", "relative_intensity": null, "raman_active": true, "kinetic_energy": "S 84%"}, {"frequency_cm-1": 291, "symmetry": "B1u (∥ c)", "relative_intensity": 8, "raman_active": false, "kinetic_energy": "S 78%, Zn 21%", "motion": "stretches Zn–S"}, {"frequency_cm-1": 293, "symmetry": "B3u (∥ a)", "relative_intensity": 35, "raman_active": false, "kinetic_energy": "S 84%, Zn 15%", "motion": "stretches Zn–S"}, {"frequency_cm-1": 295, "symmetry": "Ag", "relative_intensity": null, "raman_active": true, "kinetic_energy": "S 84%", "motion": "stretches Zn–S"}, {"frequency_cm-1": 304, "symmetry": "B2g", "relative_intensity": null, "raman_active": true, "kinetic_energy": "S 78%, Zn 21%", "motion": "stretches Zn–S"}, {"frequency_cm-1": 312, "symmetry": "B3u (∥ a)", "relative_intensity": 3, "raman_active": false, "kinetic_energy": "S 86%", "motion": "stretches Zn–S"}, {"frequency_cm-1": 313, "symmetry": "Ag", "relative_intensity": null, "raman_active": true, "kinetic_energy": "S 85%", "motion": "stretches Zn–S"}, {"frequency_cm-1": 317, "symmetry": "B1u (∥ c)", "relative_intensity": 9, "raman_active": false, "kinetic_energy": "S 89%", "motion": "stretches Zn–S"}, {"frequency_cm-1": 321, "symmetry": "B2g", "relative_intensity": null, "raman_active": true, "kinetic_energy": "S 82%, Zn 17%", "motion": "stretches Zn–S"}]}, "structure": {"cell": {"a": 12.024, "b": 4.188, "c": 12.596}, "sites": [["Ba", "4c", 0.0114, 0.25, 0.1741], ["Ba", "4c", 0.1732, 0.25, 0.5184], ["Zn", "4c", 0.2551, 0.25, 0.804], ["S", "4c", 0.1354, 0.25, 0.9474], ["S", "4c", 0.2759, 0.25, 0.2091], ["S", "4c", 0.44, 0.25, 0.8602]], "relaxed_in": "r²SCAN+rVV10", "starting_structure": "a measured one from the Crystallography Open Database"}, "ground_state": {"method": "r²SCAN+rVV10", "program": "dft", "energy_above_hull_meV_per_atom": 0, "magnetic_order": "none"}, "notes_on_the_results": {"notes": ["The second strongest line, at 203 cm⁻¹, is 91% as strong as the strongest, so a small error could make them change places.", "The Born charges, as means over directions and each element's atoms, are 2.65 for Ba, 1.85 for Zn and −2.39 for S. A line's dipole needn't follow from the mean Born charges, since their principal values run from 1.43 to 2.33 for Zn and from −3.09 to −1.98 for S."]}, "run_times": {"this_property": ["r²SCAN+rVV10 finite-difference Γ-point phonons with their ground state (24 atoms, 32 k-points): 4.5 min on 16 vCPUs (AMD EPYC).", "r²SCAN DFPT permittivity and Born charges with their ground state (24 atoms, 32 k-points, further k-points of its own for the field's response): 51 s on 16 vCPUs (AMD EPYC).", "Together these used 85 vCPU-minutes."]}}